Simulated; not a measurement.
{"formula": "K4La3CeS8", "space_group": "R-3m", "property": "magnetic ground state among collinear orders", "method": {"name": "r²SCAN+rVV10", "program": "dft", "known_error": "On compounds of Ce, Yb and the actinides in our tests, it told rightly whether a magnet has a net moment or is an antiferromagnet in 29 of 41, and gave moments to 30 of 43 that have no magnetic order. Its competing phases and elements may have used any of our builds. Put on one zero, their energies agreed within 0.13 meV per atom in nine of ten, but about one magnetic run in fifty ended in another state."}, "notes": ["The moments are spins alone, and a site's is that within a sphere whose radius is about 0.4 of its atom's shortest bond.", "r²SCAN leaves the 4f electron of trivalent Ce at the Fermi level, which can make an insulator a metal. A partly filled 4f shell has several states in r²SCAN, and a calculation can end in one that is up to 0.1 eV per atom above the lowest.", "The moment on Ce is the spin alone, without the orbital moment, which opposes the spin and is usually larger."], "caution": "Some of these results are doubtful; see the notes after them.", "structure": {"cell": {"a": 8.518, "c": 21.764}, "sites": [["K", "3a", 0, 0, 0], ["K", "9e", 0.5, 0, 0], ["La", "9d", 0.5, 0, 0.5], ["Ce", "3b", 0, 0, 0.5], ["S", "6c", 0, 0, 0.2375], ["S", "18h", 0.1654, 0.8346, 0.5705]], "relaxed_in": "r²SCAN+rVV10", "starting_structure": "a calculated one from the Alexandria database"}, "values": {"magnetic_order": "ferromagnetic", "kind_of_order_is_decided_in_this_method": false, "net_moment_μB_per_formula_unit": 1.0, "magnetisation_T": 0.026, "site_moments_μB": {"Ce": 0.99}, "list_of_orders": [{"order": "spins opposed in 2/3 of the Ce–Ce pairs at 8.52 Å and 1/3 at 8.76 Å", "energy_meV_per_magnetic_atom": -0.3}, {"order": "spins opposed in 2/3 of the Ce–Ce pairs at 8.52 Å and 2/3 at 8.76 Å", "energy_meV_per_magnetic_atom": -0.3}, {"order": "spins opposed in none of the Ce–Ce pairs at 8.52 Å and all at 8.76 Å", "energy_meV_per_magnetic_atom": -0.3}, {"order": "parallel spins", "energy_meV_per_magnetic_atom": 0}]}, "ground_state": {"method": "r²SCAN+rVV10", "program": "dft", "energy_above_hull_meV_per_atom": 0}, "notes_on_the_results": {"notes": ["By their coarse meshes of k-points, the list's energies can be several meV off.", "The magnetic order is undecided, since the lowest states are too close to rank with confidence. One of them has opposed spins and no net moment, and the values are for another. The spins lie 8.5 Å or more apart and hardly couple, so they would be paramagnetic at all but the lowest temperatures.", "This is the lowest state found from five collinear starts. The list's distances and energies, per Ce, are from rougher runs with fewer k-points, on the structure relaxed from parallel spins. With the full k-points, and relaxed only where that promised a gain, the best other state lies 0.3 meV per Ce higher. The list leaves out the state without moments, which lies at +674.", "Beside the open 4f shell of trivalent Ce, the gap in r²SCAN+rVV10 usually opens at the 4f levels, and one of this size was typically a third of HSE06's in our tests."]}}